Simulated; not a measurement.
{"formula": "KCo2Se2", "space_group": "I4/mmm", "property": "altermagnetism and spin splitting", "method": {"name": "r²SCAN", "program": "dft", "known_error": "Its classing of a given order agreed with a second analysis for all 137 antiferromagnets in our tests, so it is as sure as the calculated order and structure."}, "notes": ["These values belong to the calculated collinear order, which may well not be the real one, and another order would have others.", "The remaining notes are on the crystal's structure and ground state.", "r²SCAN's large moments can open a gap in a chalcogenide or pnictide of Fe, Co or Ni that is really a metal, as FeSe is, though a real gap may also be over twice as wide.", "r²SCAN can choose the wrong magnetic order, or give one to a crystal that really has none.", "r²SCAN puts the magnetic metals Cr, Fe and Co too low in energy beside many of their compounds, so this crystal's energy above the hull may be too high."], "caution": "The crystal's structure or ground state is in some doubt; see the notes after the results.", "structure": {"cell": {"a": 3.817, "c": 14.336}, "sites": [["K", "2a", 0, 0, 0], ["Co", "4d", 0, 0.5, 0.25], ["Se", "4e", 0, 0, 0.3561]], "relaxed_in": "r²SCAN", "starting_structure": "a calculated one from the Materials Project"}, "values": {"is_altermagnet": false, "largest_spin_moment_within_a_sphere_μB": 2.06}, "measured": ["Measured: ordered moment 0.6 μB (for Co, give or take 0.1, at 3.5 K, by neutron diffraction, on a powder).", "Measured: ordered moment 0.72 μB (single crystal, for Co, SQUID-VSM magnetisation)."], "ground_state": {"method": "r²SCAN", "program": "dft", "energy_above_hull_meV_per_atom": 45, "magnetic_order": "antiferromagnetic", "kind_of_order_is_decided_in_this_method": false}, "notes_on_the_results": {"notes": ["In the calculated order, spins are opposed in 1/4 of the Co–Co pairs at 2.70 Å and in half at 3.82 Å. The real crystal's pattern can be another.", "It isn't an altermagnet, since a translation takes one spin's atoms to the other's, which makes the two spins' bands the same at every k-point. None of the orders that were searched is one.", "The remaining notes are on the crystal's structure and ground state.", "In its magnetic order, a distortion strains the crystal by up to 0.4% and shifts atoms by up to 0.09 Å, which is averaged out in the structure that is given."]}}